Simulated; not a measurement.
{"formula": "Y2CoGaC", "space_group": "P4/mmm", "property": "relaxed structure and formation energy", "method": {"name": "r²SCAN", "program": "dft", "known_error": "On magnetic metals in our tests, it missed measured formation enthalpies by 0.08 eV per atom and volumes by 2% on average. Its competing phases and elements may have used any of our builds. Put on one zero, their energies agreed within 0.13 meV per atom in nine of ten, but about one magnetic run in fifty ended in another state."}, "notes": ["A learned potential took the relaxation's first steps, and DFT finished it. No distortion of lower symmetry was looked for, except any that an order of spins or orbitals brings, so the crystal may be unstable against one.", "The hull is built from a list of measured and predicted phases of these elements, in the same method. Most of those were relaxed by a learned potential and then loosely by DFT, which in a few left the potential's cell as it was.", "In our tests the cohesive energies of 22 transition metals missed by 0.4 eV per atom on average, and a compound carries its elements' errors in proportion.", "The states at the Fermi level are averaged over about 0.1 eV.", "Our list of phases has no other structure of this formula, so none was compared.", "r²SCAN puts the magnetic metals Cr, Fe and Co too low in energy beside many of their compounds, so one that has been made can seem unstable, most of all where that element is among its competing phases. In our tests, the formation energies of CoSb, Co₂P, Zr₂Co, HfCo₂, FeGe, FeSi and Cr₃Si lay about 0.1 to 0.2 eV per atom above measured ones, but those of Pt's alloys with Cr or Fe (CrPt₃, FePt, FePt₃ and Fe₃Pt) lay about as far below.", "r²SCAN can give a metal moments that are too large, or that the real one lacks, and can choose the wrong order."], "structure": {"cell": {"a": 5.011, "c": 3.652}, "sites": [["Y", "2e", 0, 0.5, 0.5], ["Co", "1a", 0, 0, 0], ["Ga", "1c", 0.5, 0.5, 0], ["C", "1b", 0, 0, 0.5]], "relaxed_in": "r²SCAN", "before_relaxation": {"source": "a calculated one from the Alexandria database", "space_group": "P4/mmm", "cell": {"a": 5.009, "c": 3.65}, "sites": [["Y", "2e", 0, 0.5, 0.5], ["Co", "1a", 0, 0, 0], ["Ga", "1c", 0.5, 0.5, 0], ["C", "1b", 0, 0, 0.5]]}}, "values": {"formation_energy_eV_per_atom": -0.468, "energy_above_hull_meV_per_atom": 60, "cohesive_energy_eV_per_atom": 5.15, "band_gap_eV": 0.0, "states_at_fermi_level_per_eV_per_atom": 0.51, "unenhanced_sommerfeld_coefficient_mJ_per_K2_per_mol_of_atoms": 1.21, "density_g_per_cm3": 5.77, "volume_Å3_per_atom": 18.34, "magnetic_order": "antiferromagnetic", "kind_of_order_is_decided_in_this_method": true, "net_moment_μB_per_formula_unit": 0.0, "dimensions_of_bonding": 3, "is_polar": false, "nearest_neighbours_Å": {"Co–C": 1.83, "Y–C": 2.51, "Y–Ga": 3.1}, "neighbours": {"Y": "2 C at 2.51 Å (180° apart), 4 Co at 3.10 Å, 4 Ga at 3.10 Å and 6 Y (4 at 3.54 and 2 at 3.65 Å)", "Co": "2 C at 1.83 Å (180° apart) and 8 Y at 3.10 Å", "Ga": "8 Y at 3.10 Å", "C": "2 Co at 1.83 Å (180° apart) and 4 Y at 2.51 Å [CCo₂Y₄ octahedron]"}, "shortest_distances_of_other_pairs_Å": {"Co–Ga": 3.54, "Co–Co": 3.65, "Ga–Ga": 3.65}, "lowest_mixture_of_other_formulas": [{"formula": "YCoC", "space_group": "P4_2/mmc", "share_of_atoms": 0.6, "formation_energy_eV_per_atom": -0.37, "structure_is_from": "the Materials Project"}, {"formula": "YGa", "space_group": "Cmcm", "share_of_atoms": 0.4, "formation_energy_eV_per_atom": -0.764, "structure_is_from": "the Materials Project"}], "energy_above_that_mixture_meV_per_atom": 60}, "notes_on_the_results": {"notes": ["The formation energy is relative to hcp Y (ferromagnetic in r²SCAN, unlike the real metal; the moments lower that metal by about 40 meV per Y atom), ferromagnetic fcc Co (lower in r²SCAN than its usual form), α-Ga and graphite."]}, "run_times": {"relaxation_and_ground_state": ["The learned potential PET-OMat, first guess at the structure, which DFT may not use (5 atoms): 12 s on 4 vCPUs (AMD EPYC).", "r²SCAN single point, 10 runs: from 6 s (5 atoms, 448 k-points, light settings) to 28 s (10 atoms, 256 k-points, spin-polarised, light settings) on 4 vCPUs (AMD EPYC), summing to 3.0 min.", "r²SCAN single point, 7 runs (spin-polarised): from 11 s (10 atoms, 8×8×8 k-mesh) to 38 s (20 atoms, 256 k-points) on 16 vCPUs (AMD EPYC), summing to 2.2 min.", "r²SCAN relaxation (5 atoms, 432 k-points, spin-polarised, 5 steps): 26 s on 4 vCPUs (AMD EPYC).", "r²SCAN relaxation, 5 runs (spin-polarised): from 12 s (10 atoms, 216 k-points, 5 steps) to 37 s (20 atoms, 120 k-points, 5 steps) on 16 vCPUs (AMD EPYC), summing to 96 s.", "r²SCAN single point with band energies (10 atoms, 512 k-points, bands at 144 k-points, spin-polarised): 17 s on 16 vCPUs (AMD EPYC).", "Together these used 80 vCPU-minutes."]}}